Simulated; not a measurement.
{"formula": "K2CrO4", "space_group": "Pnma", "property": "Bader charges", "method": {"name": "r²SCAN, with Bader's analysis of the density", "program": "our DFT code", "known_error": "In our tests on over 100 crystals, our DFT code's and VASP's mean charges of an element differed by 0.01 e in the median, and by about 0.3 e at most, in perchlorates, where our DFT code's match a calculation with all the electrons."}, "notes": ["A Bader charge is not an oxidation state: in a salt it's usually smaller, and in an alloy it also counts how the atoms share the space.", "Our own script averages the atoms' charges, and gives any maximum of the density on a bond between two like atoms of a non-metal or metalloid to those atoms.", "The remaining notes are on the crystal's structure and ground state.", "In a chromate or an alkali metal's vanadate, the gap in r²SCAN can be too wide, as four were by 15 to 23% in our tests."], "structure": {"cell": {"a": 7.633, "b": 5.856, "c": 10.348}, "sites": [["K", "4c", 0.0128, 0.25, 0.198], ["K", "4c", 0.3364, 0.25, 0.9153], ["Cr", "4c", 0.2712, 0.25, 0.5781], ["O", "4c", 0.2001, 0.25, 0.4279], ["O", "4c", 0.4855, 0.25, 0.5813], ["O", "8d", 0.1959, 0.0214, 0.651]], "relaxed_in": "r²SCAN", "starting_structure": "a measured one from the Crystallography Open Database"}, "values": {"mean_charges_e": {"K": 0.88, "Cr": 2.15, "O": -0.98}, "mean_basin_volumes_Å3": {"K": 19.2, "Cr": 7.1, "O": 17.6}}, "ground_state": {"method": "r²SCAN", "program": "our DFT code", "energy_above_hull_meV_per_atom": 0, "magnetic_order": "none"}, "run_times": {"this_property": ["Our DFT code, r²SCAN single point with Bader charges (28 atoms, 90 k-points): 16 s on 16 vCPUs (AMD EPYC)."]}}